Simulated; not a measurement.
{"formula": "Y6GeC2Se3", "space_group": "C2/m", "property": "relaxed structure and formation energy", "method": {"name": "r²SCAN", "program": "dft", "known_error": "On compounds other than oxides and halides in our tests, it missed measured formation enthalpies by 0.06 eV per atom and volumes by 1.6% on average. Its competing phases and elements may have used any of our builds. Put on one zero, their energies agreed within 0.13 meV per atom in nine of ten, but about one magnetic run in fifty ended in another state."}, "notes": ["A learned potential took the relaxation's first steps, and DFT finished it. No distortion of lower symmetry was looked for, except any that an order of spins or orbitals brings, so the crystal may be unstable against one.", "The hull is built from a list of measured and predicted phases of these elements, in the same method. Most of those were relaxed by a learned potential and then loosely by DFT, which in a few left the potential's cell as it was.", "In our tests the cohesive energies of 22 transition metals missed by 0.4 eV per atom on average, and a compound carries its elements' errors in proportion.", "The states at the Fermi level are averaged over about 0.1 eV.", "A label such as Y1 counts that element's sites, in the structure's order.", "Our list of phases has no other structure of this formula, so none was compared."], "structure": {"cell": {"a": 17.401, "b": 3.862, "c": 8.08, "beta": 105.11}, "sites": [["Y", "4i", 0.1684, 0, 0.1221], ["Y", "4i", 0.1792, 0, 0.5586], ["Y", "4i", 0.4827, 0, 0.7438], ["Ge", "2a", 0, 0, 0], ["C", "4i", 0.3285, 0, 0.6581], ["Se", "2c", 0, 0, 0.5], ["Se", "4i", 0.3363, 0, 0.1692]], "relaxed_in": "r²SCAN", "before_relaxation": {"source": "a calculated one from the Alexandria database", "space_group": "C2/m", "cell": {"a": 17.433, "b": 3.853, "c": 8.132, "beta": 104.96}, "sites": [["Y", "4i", 0.1694, 0, 0.1241], ["Y", "4i", 0.179, 0, 0.5588], ["Y", "4i", 0.4817, 0, 0.7415], ["Ge", "2a", 0, 0, 0], ["C", "4i", 0.3286, 0, 0.6582], ["Se", "2c", 0, 0, 0.5], ["Se", "4i", 0.3372, 0, 0.1691]]}}, "values": {"formation_energy_eV_per_atom": -1.437, "energy_above_hull_meV_per_atom": 51, "cohesive_energy_eV_per_atom": 5.72, "band_gap_eV": 0.0, "states_at_fermi_level_per_eV_per_atom": 0.09, "unenhanced_sommerfeld_coefficient_mJ_per_K2_per_mol_of_atoms": 0.22, "density_g_per_cm3": 5.49, "volume_Å3_per_atom": 21.84, "magnetic_order": "none", "dimensions_of_bonding": 3, "is_polar": false, "nearest_neighbours_Å": {"Y–C": 2.51, "Y–Ge": 2.79, "Y–Se": 2.83}, "neighbours": {"Y1": "2 C at 2.61 Å, 1 Ge at 2.84 Å, 3 Se (1 at 2.85 and 2 at 3.03 Å) and 5 Y (1 at 3.48, 2 at 3.65 and 2 at 3.72 Å)", "Y2": "3 C (1 at 2.51 and 2 at 2.59 Å), 3 Se (2 at 2.99 and 1 at 3.03 Å) and 3 Y (2 at 3.45 and 1 at 3.48 Å) [YC₃Se₃ octahedron, angles 80 to 97°]", "Y3": "1 C at 2.59 Å, 2 Ge at 2.79 Å, 3 Se (2 at 2.83 and 1 at 3.04 Å) and 4 Y (2 at 3.65 and 2 at 3.75 Å)", "Ge": "6 Y (4 at 2.79 and 2 at 2.84 Å) [octahedron, angles 81 to 99°]", "C": "6 Y (1 at 2.51, 3 at 2.59 and 2 at 2.61 Å)", "Se1": "6 Y (4 at 2.83 and 2 at 3.03 Å)", "Se2": "6 Y at 2.85 to 3.04 Å"}, "shortest_distances_of_other_pairs_Å": {"Ge–Ge": 3.86}, "lowest_mixture_of_other_formulas": [{"formula": "Y2CSe", "space_group": "R-3m", "share_of_atoms": 0.667, "formation_energy_eV_per_atom": -1.41, "structure_is_from": "Alexandria"}, {"formula": "Y2GeSe", "space_group": "I4_1/amd", "share_of_atoms": 0.333, "formation_energy_eV_per_atom": -1.643, "structure_is_by_analogy": true}], "energy_above_that_mixture_meV_per_atom": 51}, "notes_on_the_results": {"notes": ["Through its 2 C and 3 Se, Y1 shares edges with 8 Y, and corners with 9 Y (Y–C/Se–Y 89 to 178°). Through its 3 C and 3 Se, Y2 shares edges with 12 Y, and corners with 6 Y (Y–C/Se–Y 173 to 180°). Through its 1 C and 3 Se, Y3 shares edges with 5 Y, and corners with 10 Y (Y–C/Se–Y 86 to 180°). That count leaves out Ge.", "The formation energy is relative to hcp Y (ferromagnetic in r²SCAN, unlike the real metal; the moments lower that metal by about 40 meV per Y atom), diamond Ge, graphite and trigonal Se.", "No lower state came from starting with parallel spins.", "It has no gap, as the valence and conduction bands overlap, by at least 0.58 eV."]}, "run_times": {"relaxation_and_ground_state": ["The learned potential PET-MAD, first guess at the structure, which DFT may not use (12 atoms): 13 s on 4 vCPUs (AMD EPYC).", "r²SCAN single point, 2 runs (12 atoms): 13 s (135 k-points, light settings) and 20 s (36 k-points, spin-polarised) on 4 vCPUs (AMD EPYC).", "r²SCAN single point, 3 runs (12 atoms): from 9 s (135 k-points, spin-polarised, light settings) to 17 s (405 k-points) on 16 vCPUs (AMD EPYC), summing to 39 s.", "r²SCAN relaxation (12 atoms, 160 k-points, 5 steps): 16 s on 16 vCPUs (AMD EPYC).", "r²SCAN single point with band energies, 3 runs (12 atoms, 200 k-points): from 10 s (bands at 18 k-points) to 17 s (bands at 239 k-points) on 16 vCPUs (AMD EPYC), summing to 37 s.", "Together these used 28 vCPU-minutes."]}}